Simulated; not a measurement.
{"film": "Cu", "face": "Cu(111)", "precursor": "Cu(P(CH3)3)(acac)", "co_reactants": ["NH3", "H2"], "abbreviations": {"Hacac": "acetylacetone (enol), C5H8O2", "acac": "acetylacetonate, C5H7O2"}, "about": "A calculated cycle of thermal atomic layer deposition (ALD), in growth on one face of the film itself, so it says nothing of nucleation on another material. Its values are calculated, and use a measurement only where they say so. The precursor and the process may never have been tried, and volatility wasn't calculated. * marks an adsorbed species, (g) a gas and (s) a solid. Formulas show which atoms are joined, and no multiple bonds.", "caveat": "In rev-vdW-DF2's tests of this slab with Cl, CO and an adatom, a finer k-mesh than the energies' moved an energy of adsorption by up to 0.02 eV (1.4%), a wider cell (where the site was the same) by 0.03 eV (2.2%), and more held layers by 0.04 eV (3.0%), where the percentages are of those energies' mean size.", "series": ["Thermal ALD on Cu(111) with NH3 and then H2, in which the metal's precursor changes", "Thermal ALD on Cu(111) from Cu(P(CH3)3)(acac), in which the co-reactant changes", "Thermal ALD from Cu(P(CH3)3)(acac) and NH3 and then H2, in which the film or its face changes"], "conditions": "Cu(P(CH3)3)(acac) at 10 Pa for 2 s, then NH3 at 100 Pa for 10 s, then H2 at 100 Pa for 10 s, each followed by 5 s in vacuum.", "method": {"slab": "The slab was cut from the crystal at rev-vdW-DF2's lattice (a = 3.608 Å), and is 6.2 Å thick, with its lowest 50% of atoms held.", "dft": "Plane-wave PAW DFT in our DFT code. Each adsorbed fragment and each step was calculated alone on a slab about 11 to 14 Å wide. Learned potentials proposed poses and paths, and rev-vdW-DF2 gave the structures and the adsorbates' harmonic vibrations. r²SCAN+rVV10, optB88-vdW and RPBE are single points on those. optB88-vdW is close kin to rev-vdW-DF2, so their agreement shows little. RPBE has no dispersion, and can leave a molecule unbound on those structures, which acts as a false barrier to its landing, so its kinetics means little for bulky precursors.", "network": "The steps were listed by rule: the loss of each ligand, the scissions of small fragments, chosen transfers of H and of ligands, and the ways to volatile products. A step outside that list may be faster. A metal complex or silane that any of our cycles doses is taken only in the pose in which it lands, even where a step makes it on the face. Some have a form that is lower by 0.2 to about 2 eV, so such a step can be far too slow. A larger ligand breaks down only by the one or two routes that a rough search with the learned potential PET-MAD found easiest, and takes H in one order. That choice matters: for one Ru precursor, adding other cycles' carbon fragments cut the growth 7 to 600 times, and the precursor's own deposition thousands of times.", "rates": "Harmonic transition-state theory, on the adsorbates' own modes less a saddle's lowest, with those under 50 cm⁻¹ raised to that, and ideal gases with their full entropy. There's no tunnelling, and equivalent paths count once. Diffusion and a molecule's landing in its adsorbed state are assumed to have no barrier. An atom joins or leaves a solid, with no barrier, as a bare adatom. On a flat face a lone one usually lies well above the solid, so the last ligand may leave more easily at a real step or island. A metal atom can also do so with one of the face's O, as at a kink, and in a further run with one halogen. Either can give etching, which may or may not be real. Where DFT's layers of a compound film's own elements, or of Al or Zn, gather into islands, atoms also pass straight between those and the solids, which can speed etching as well as growth, though a step's values are a lone adatom's. Other atoms first have to leave theirs.", "simulation": "Our own mean-field rate equations, with 15 sites a nm² and nothing fitted to measurements, ran from the clean face for up to 100 cycles. Residues can go on building up for thousands, so even a growth that isn't marked as still changing may later fall, or stop. By-products never return, one with a metal, Si or B but no C or H leaves no faster than its vapour pressure in that functional allows (where it isn't also a reactant, and the calculated solids and 100 Pa of O2 can make it up; RPBE's is often many powers of ten above the others', and can give false etching), and the face keeps its structure. In a cycle, residues stay on top and block the face, and a solid that their chemical potentials favour is only noted. The precursor was also run by itself, on the steps that all its cycles on this face share, and once more with its metal's carbides, nitrides, oxides and phosphides free to grow and one atomic layer of the film within reach. Any carbon of its own can also become graphite, with no barrier, in a third such run, and in no other. In those three its own O, and its N except on a nitride, are crowded as its other fragments are. No other solid has a surface of its own, so the model can miss the growth of an oxide that ends a real window. The cycles ended sooner only where they repeated exactly, or were very slow to integrate. Any others are marked as still changing if their deposit varied by over 5% plus 0.005 atoms a nm² in the last 30, unless they swing. A swing's mean can depend on the time steps. Bare foreign adatoms that are under 1e-20 a site name no solid, unless the face also holds islands of them, or bare carbon chains.", "crowding": "A fragment's binding weakens as in DFT's layers of it, or of one with the same two or more atoms other than H, and steeply beyond the densest, which a small cell can make too sharp for a large ligand. Any other, and NH3, is raised by the layer's spreading pressure times its van der Waals footprint, and if it's volatile by at most its binding. Any attraction in DFT's layers is left out, unless single atoms gather into islands. A gas with a calculated vapour pressure counts as volatile above 1e-4 Pa, a sharp switch that can itself start or stop the growth. Only this cycle's own layers lend their curves, so another cycle on this face may crowd the same fragment differently. A molecule that may lie on top of the layer takes almost no room, so one that evaporates slowly can pile up past a layer. A metal complex's saddle is raised as its reactants are, and any other by the mean of its two sides. There are no hydrogen bonds between unlike species, so NH3 and H2O are hindered too much. In 5678 of our rev-vdW-DF2 calculations of a fragment or a saddle in a layer of another, made after this rule was chosen, the mean rise was 0.52 eV, and 0.80 eV by this rule, whose mean error was 0.50 eV (77% of the rises' mean size). 40% of those layers were of O, CO, Cl or F, and 75% on pure metals. A full layer can jam, since a step's products need their whole size in it, which can give a false lack of growth. Growth can be very sensitive to those sizes: making one residue 7% smaller cut one cycle's a hundredfold, and giving fragments that differ only in H their own sizes, in place of one, moved some onsets by over 200 K, in several functionals alike. The model also assumes that H crowds only H, that bare metal atoms crowd only each other, that a co-reactant's own O, N, halogen, Si, B, Al or Zn species crowd only each other (but for O beside a halide or oxide precursor), and that all the rest crowd each other. In DFT's layers those groups do crowd each other. The assumption stands in for a real layer's defects and for reactions on top of it, so the groups' amounts can add up to more than a real face holds. One further run has a single group. Where a layer was calculated in two cells, and its lone fragment binds more strongly in the wider one than in the narrower, that gain is left out, as is any smaller repulsion."}, "checks_against_measurements": ["This model missed our pass mark against published processes (70% of each outcome right, and temperatures within 50 K, better than guessing their median and 75% in order). So did an earlier version, whose cases guided its changes. It ran at its own doses, on flat faces, and is fitted to no case, but wasn't built blind to any. Growth counted, self-limited or not, at any temperature that the paper tried, unless one foreign solid stayed favoured. The figures are rev-vdW-DF2's. Its new cases are too few for a pass. Of 6 processes that grew the metal, it grew it in 3, but all of those are just old cases with one more dose. In 6 that grew an oxide or a nitride, it grew no metal, but nothing else either. For 7 precursors, its temperatures of decomposition were a mean 219 K from the published ones (42% of the absolute temperature; +162 K with its sign), or 120 K (23%; +40 K) if their carbon can become graphite, against 85 K for guessing their median. Many of the published ones are only upper bounds, and one is disputed. On the old cases, which are no test of the changes, it grew the metal in 19 of the 24 that did (RPBE in 4, and rev-vdW-DF2 in 2 if every adsorbate crowds every other), and wrongly in 3 of the 11 that didn't. It was off by 78 K (16%; +58 K) in 18 lowest reported temperatures of growth, against 47 K for guessing, and by 267 K (50%; +255 K) in 8 of decomposition, or 126 K (24%; +37 K) with graphite, against 86 K. Temperatures outside 50 to 650 °C count as those ends, and without graphite 9 of the 15 precursors didn't decompose below 650 °C. Most of the processes that grew the metal burn the ligands of Ru, Rh or Ir, and none confirms the model's growth from a chloride, or of a silicide or an aluminide.", "The model also missed our pass mark on published processes for Co, Cu, Ni, Pt, W and four nitrides, with no silicide or aluminide among them. They were listed beforehand, but the model was then changed after runs on closely related cycles, and a few weren't calculated. In rev-vdW-DF2 it grew the metal in 13 of 15 that did (7 if every adsorbate crowds every other, and 4 in RPBE), though two of those were only a Cu precursor's own decomposition. The count stayed at 13 until more of nitrogen's steps were added, which made it 14, but that came after these results had been seen, so the gain is no test. It grew the metal in just 2 of 12 more that had been set aside as poorer tests. It grew a conducting nitride in 2 of 10 that did, and only from 450 °C. Of 28 that gave an oxide, another nitride or nothing, it wrongly grew the conductor in 11 (4 with that crowding), and nothing in 14. With O₂ or O₃ as the only co-reactant, all 12 processes of Co, Cu, Ni and W really gave oxides, but it gave the metal in 7. It was off by a mean 122 K (23% of the absolute temperature; +89 K with its sign) in 11 lowest reported temperatures of growth, most of all on the nitrides, against 79 K for guessing their median. In 11 temperatures of decomposition, many only bounds and none on Cu or Ni, it was off by 264 K (51%; +264 K), or 135 K (26%; +84 K) with graphite, against 66 K. Those figures count as 650 °C the 2 that didn't grow below that, and the 7 that didn't decompose (1 with graphite).", "Against the tabulated enthalpies of 26 whole reactions of 12 precursors (halides, carbonyls and RuO₄), for each molecule of precursor, the mean absolute error was 1.57 eV (47% of the mean size) in rev-vdW-DF2, 1.59 (47%) in r²SCAN+rVV10, 1.94 (57%) in optB88-vdW and 1.76 (52%) in RPBE. Every one was too far uphill in every method, so the methods' spread doesn't show this error. VASP repeated three of them in all but RPBE, and was a further 0.05 to 0.36 eV uphill (2% to 13% of the error). In rev-vdW-DF2, 93 differences between them of over 0.3 eV (5.1 on average) were 15% off, and 95% had the right sign. So rev-vdW-DF2 missed our pass mark (0.5 eV and 15%). For 3 that burn two precursors' ligands, the mean absolute error was 5.53 eV (8.9% of the mean size) in rev-vdW-DF2, 4.46 (7.1%) in r²SCAN+rVV10, 5.67 (9.1%) in optB88-vdW and 4.88 (7.8%) in RPBE. So rev-vdW-DF2 missed our pass mark (the same).", "Against 15 barriers of small molecules on Ru, Rh, Ir and NiAl, derived from measurements (three are those of functionals that match molecular beams, one of them RPBE), the mean absolute error was 0.41 eV (46% of the mean size) in rev-vdW-DF2, 0.50 (55%) in r²SCAN+rVV10, 0.35 (39%) in optB88-vdW and 0.16 (18%) in RPBE. On average rev-vdW-DF2 put the 7 from the gas 0.56 eV (77%) too low, the 5 splittings on the surface 0.29 eV (31%) too low and the 3 recombinations 0.28 eV (22%) too high. In rev-vdW-DF2, 29 differences between them of over 0.2 eV (0.87 on average) were 58% off, and 86% had the right sign. So rev-vdW-DF2 missed our pass mark (0.2 eV and 25%, with differences under 50% off and 85% right in sign). RPBE met it. Trends between faces are barely tested. No measured case had a halogen, a precursor or a large ligand, or was on Mo or a silicide.", "Against 9 binding energies of H, O and small molecules on Ru, Rh and Ir, derived from measurements, the mean absolute error was 0.33 eV (29% of the mean size) in rev-vdW-DF2, 0.49 (43%) in r²SCAN+rVV10, 0.33 (29%) in optB88-vdW and 0.29 (25%) in RPBE. In rev-vdW-DF2, all of them were too strong. RPBE's error is mostly that of NH₃ and two alkanes, which it binds too weakly or not at all. In rev-vdW-DF2, 7 differences between them of over 0.2 eV (0.61 on average) were 25% off, and 100% had the right sign. So rev-vdW-DF2 missed our pass mark (0.2 eV and 25%, with differences under 50% off and 85% right in sign). Trends between faces are barely tested. No measured case had a halogen, a precursor or a large ligand, or was on Mo or a compound."], "this_network": {"fragments": 75, "steps": {"with a saddle": 110, "with an estimated top": 2}, "layers": 19}, "how_steps_are_given": "Each functional's list is the reaction energy and the barrier (electronic, in eV), and log10 of the rate constant per second at 200, 300 and 400 °C. All are for the bare face, and count from reactants that lie apart, so crowding changes them. A rate is the constant times each reactant's coverage, and a landing's is for one site at its dose's pressure. The bonds and the prefactor are rev-vdW-DF2's, and the prefactor goes with the electronic barrier at 300 °C. The lists of fastest steps rank only scissions, chosen transfers and desorption, and not additions or most other reverse steps, which may be faster.", "cycle": {"simulation": "rev-vdW-DF2's at 50 °C", "outcome": "unlimited growth", "its last cycle's balance for each Cu atom, to two figures, without traces but with side reactions, which an endless supply of gas can make huge": "2 Cu(P(CH3)3)(acac)(g) → Cu(s) + Cu(acac)2(g) + 2 P(CH3)3(g)", "route": "One closed route along that cycle's net flows, for one unit of Cu. Others run beside it, so its net reaction needn't be the balance. On balance this route takes up no NH3 and H2.", "net": {"reaction": "2 Cu(P(CH3)3)(acac)(g) → Cu(s) + Cu(acac)2(g) + 2 P(CH3)3(g)", "electronic energy, and free energy at 200, 300 and 400 °C with each gas at 1 bar, in eV": {"rev-vdW-DF2": [0.54, -0.07, -0.18, -0.28], "r²SCAN+rVV10": [0.28, -0.33, -0.44, -0.55], "optB88-vdW": [0.55, -0.06, -0.17, -0.28], "RPBE": [0.63, 0.02, -0.09, -0.19]}, "agreement": "The functionals agree on the sign at 300 °C, where they differ by up to 0.35 eV, or 159% of its mean size.", "by_other_methods": {"about": "Enthalpy at 298 K, partly from measurement. The gases and the solid's free atoms are in each method, in Gaussians, with rev-vdW-DF2's vibrations. The atoms condense by their elements' measured enthalpies of sublimation (CRC Handbook, 2000), and a compound forms from its elements in rev-vdW-DF2. It has no spin–orbit coupling, whose lowering of a heavy atom would put deposition further downhill. No rate or simulation uses it. Against the tabulated enthalpies of 12 reductions of gaseous halides and oxides by H₂, the mean absolute error was 0.46 eV (20% of the mean size) in ωB97M-V, 0.55 (23%) in ωB97M(2) and 0.35 (15%) in CCSD(T). So ωB97M-V missed our pass mark (0.5 eV and 15%). On the 26 reactions by which the slabs' methods were checked, the mean absolute error was 0.72 eV (21% of the mean size) in ωB97M-V, 0.85 (25%) in ωB97M(2) and 0.32 (9.4%) in CCSD(T). On the 3 that burn ligands, the mean absolute error was 1.68 eV (2.7% of the mean size) in ωB97M-V, 1.68 (2.7%) in ωB97M(2) and 0.32 (2.1%) in CCSD(T) (on the 1 that gave a value). No scored case had Rh or Ir.", "enthalpy_at_25_°C_eV": {"ωB97M-V": 0.35, "ωB97M(2)": 1.18}}}, "doses": [{"dose": "Cu(P(CH3)3)(acac)", "sum": "2 Cu(P(CH3)3)(acac)(g) → Cu(s) + Cu(acac)2(g) + 2 P(CH3)3(g)", "steps": [{"step": "Cu(P(CH3)3)(acac)(g) → Cu(P(CH3)3)(acac)*", "times": "2", "rev-vdW-DF2": [-1.8, 0.0, 3.7, 3.7, 3.6], "r²SCAN+rVV10": [-2.34, 0.0, 3.7, 3.7, 3.6], "optB88-vdW": [-2.01, 0.0, 3.7, 3.7, 3.6], "RPBE": [0.26, 0.26, -4.7, -4.1, -3.6]}, {"step": "Cu(P(CH3)3)(acac)* → Cu(acac)* + P(CH3)3*", "times": "2", "rev-vdW-DF2": [-0.07, 0.37, 8.0, 8.7, 9.2], "r²SCAN+rVV10": [-0.1, 0.32, 8.6, 9.2, 9.6], "optB88-vdW": [0.0, 0.39, 7.8, 8.6, 9.1], "RPBE": [-0.36, 0.61, 5.4, 6.6, 7.4], "bonds_at_the_saddle": "Cu–P 2.53 Å", "log10_prefactor": 12.0}, {"step": "Cu(acac)* → Cu* + acac*", "rev-vdW-DF2": [0.57, 0.67, 5.7, 7.0, 7.8], "r²SCAN+rVV10": [0.52, 0.65, 5.9, 7.1, 7.9], "optB88-vdW": [0.53, 0.62, 6.3, 7.4, 8.2], "RPBE": [0.96, 1.08, 1.3, 3.3, 4.7], "bonds_at_the_saddle": "Cu–O 2.54 Å", "log10_prefactor": 12.8}, {"step": "Cu(acac)* + acac* → Cu(acac)2*", "rev-vdW-DF2": [0.04, 0.14, 10.9, 11.1, 11.3], "r²SCAN+rVV10": [0.05, 0.14, 10.8, 11.1, 11.3], "optB88-vdW": [-0.02, 0.09, 11.4, 11.6, 11.7], "RPBE": [0.54, 0.54, 7.2, 8.2, 9.0], "bonds_at_the_saddle": "Cu–O 2.41 Å", "log10_prefactor": 12.4}, {"step": "Cu(acac)2* → Cu(acac)2(g)", "rev-vdW-DF2": [1.55, 1.55, 1.6, 4.4, 6.4], "r²SCAN+rVV10": [2.0, 2.0, -3.2, 0.4, 2.9], "optB88-vdW": [1.8, 1.8, -1.0, 2.2, 4.5], "RPBE": [-0.94, 0.0, 13.0, 13.1, 13.1], "log10_prefactor": 18.0}, {"step": "P(CH3)3* → P(CH3)3(g)", "times": "2", "rev-vdW-DF2": [1.46, 1.46, 1.7, 4.2, 6.0], "r²SCAN+rVV10": [1.77, 1.77, -1.5, 1.5, 3.7], "optB88-vdW": [1.51, 1.51, 1.2, 3.8, 5.6], "RPBE": [0.48, 0.48, 12.2, 12.8, 13.1], "log10_prefactor": 17.1}, {"step": "Cu* → Cu(s)", "reaction_energy_eV": {"rev-vdW-DF2": -0.81, "r²SCAN+rVV10": -0.97, "optB88-vdW": -0.76, "RPBE": -0.7}}]}]}, "competing_reactions": {"fastest_steps_of_each_reactant_and_ligand": {"Cu(P(CH3)3)(acac)*": [{"step": "Cu(P(CH3)3)(acac)* → Cu(P(CH3)3)* + acac*", "rev-vdW-DF2": [0.33, 0.37, 9.1, 9.7, 10.2], "r²SCAN+rVV10": [0.28, 0.33, 9.5, 10.1, 10.5], "optB88-vdW": [0.36, 0.37, 9.0, 9.7, 10.2], "RPBE": [0.06, 0.37, 9.0, 9.7, 10.2], "bonds_at_the_saddle": "Cu–O 2.34 Å", "log10_prefactor": 13.0}, {"step": "Cu(P(CH3)3)(acac)* → Cu(acac)* + P(CH3)3*", "values": "as above"}, {"step": "Cu(P(CH3)3)(acac)* + H* → Cu(P(CH3)3)* + Hacac*", "note": "Its top isn't a converged saddle, but is held where a learned potential's was.", "rev-vdW-DF2": [0.24, 0.9, 4.6, 6.2, 7.4], "r²SCAN+rVV10": [0.56, 1.08, 2.7, 4.6, 6.0], "optB88-vdW": [0.27, 0.95, 4.1, 5.8, 7.0], "RPBE": [-0.36, 0.87, 4.9, 6.5, 7.6], "log10_prefactor": 14.2}, {"step": "Cu(P(CH3)3)(acac)* → Cu(P(CH3)3)(acac)(g)", "rev-vdW-DF2": [1.8, 1.8, -0.5, 2.7, 4.9], "r²SCAN+rVV10": [2.34, 2.34, -6.2, -2.0, 1.0], "optB88-vdW": [2.01, 2.01, -2.7, 0.9, 3.4], "RPBE": [-0.26, 0.0, 13.0, 13.1, 13.1], "log10_prefactor": 18.6}], "NH3*": [{"step": "NH3* → NH3(g)", "rev-vdW-DF2": [0.68, 0.68, 8.7, 9.7, 10.4], "r²SCAN+rVV10": [0.82, 0.82, 7.1, 8.4, 9.3], "optB88-vdW": [0.68, 0.68, 8.6, 9.6, 10.3], "RPBE": [0.22, 0.22, 13.0, 13.1, 13.1], "log10_prefactor": 15.6}, {"step": "NH3* + N* → NH2* + NH*", "rev-vdW-DF2": [-0.7, 0.43, 8.9, 9.4, 9.7], "r²SCAN+rVV10": [-0.82, 0.46, 8.5, 9.1, 9.5], "optB88-vdW": [-0.7, 0.44, 8.8, 9.3, 9.7], "RPBE": [-0.56, 0.49, 8.2, 8.8, 9.3], "bonds_at_the_saddle": "N–H 1.20 Å, N–H 1.45 Å", "log10_prefactor": 13.2}, {"step": "NH3* + O* → NH2* + OH*", "rev-vdW-DF2": [-0.02, 0.52, 8.2, 9.1, 9.7], "r²SCAN+rVV10": [-0.14, 0.48, 8.6, 9.3, 9.9], "optB88-vdW": [-0.01, 0.5, 8.4, 9.2, 9.8], "RPBE": [0.13, 0.55, 7.8, 8.7, 9.4], "bonds_at_the_saddle": "N–H 2.49 Å, H–O 0.98 Å", "log10_prefactor": 13.6}, {"step": "NH3* → NH2* + H*", "rev-vdW-DF2": [0.54, 1.65, -2.7, -0.1, 1.8], "r²SCAN+rVV10": [0.36, 1.64, -2.7, 0.0, 1.9], "optB88-vdW": [0.57, 1.69, -3.2, -0.4, 1.5], "RPBE": [0.71, 1.77, -4.1, -1.2, 0.9], "bonds_at_the_saddle": "N–H 1.67 Å", "log10_prefactor": 14.4}], "H2*": [{"step": "H2* → H2(g)", "rev-vdW-DF2": [0.04, 0.04, 11.2, 11.1, 11.0], "r²SCAN+rVV10": [0.05, 0.05, 11.1, 11.1, 11.0], "optB88-vdW": [0.05, 0.05, 11.1, 11.0, 11.0], "RPBE": [-0.02, 0.0, 11.9, 11.6, 11.5], "log10_prefactor": 11.4}, {"step": "H2* → 2 H*", "rev-vdW-DF2": [-0.37, 0.55, 4.8, 5.6, 6.2], "r²SCAN+rVV10": [-0.67, 0.33, 7.1, 7.5, 7.7], "optB88-vdW": [-0.27, 0.67, 3.5, 4.6, 5.3], "RPBE": [-0.19, 0.75, 2.7, 3.9, 4.7], "bonds_at_the_saddle": "H–H 1.00 Å", "log10_prefactor": 10.4}], "acac*": [{"step": "acac* + NH3* → Hacac* + NH2*", "rev-vdW-DF2": [0.45, 0.81, 4.6, 5.8, 6.7], "r²SCAN+rVV10": [0.64, 0.97, 2.9, 4.5, 5.6], "optB88-vdW": [0.48, 0.82, 4.5, 5.7, 6.6], "RPBE": [0.3, 0.74, 5.4, 6.5, 7.3], "bonds_at_the_saddle": "N–H 1.46 Å, O–H 1.12 Å", "log10_prefactor": 13.0}, {"step": "acac* → CH3C(O)CHC(CH2)O* + H*", "rev-vdW-DF2": [0.44, 1.16, 1.4, 3.2, 4.5], "r²SCAN+rVV10": [0.18, 1.05, 2.5, 4.1, 5.3], "optB88-vdW": [0.57, 1.29, -0.1, 2.0, 3.5], "RPBE": [0.95, 1.57, -3.0, -0.4, 1.4], "bonds_at_the_saddle": "C–H 1.68 Å", "log10_prefactor": 13.4}, {"step": "acac* → CH3C(CH)O* + CH3CO*", "rev-vdW-DF2": [1.1, 1.28, -0.8, 1.4, 3.1], "r²SCAN+rVV10": [1.03, 1.26, -0.6, 1.6, 3.2], "optB88-vdW": [1.2, 1.38, -1.9, 0.6, 2.3], "RPBE": [1.09, 1.5, -3.2, -0.5, 1.4], "bonds_at_the_saddle": "C–C 2.19 Å", "log10_prefactor": 12.7}], "P(CH3)3*": [{"step": "P(CH3)3* → P(CH3)3(g)", "values": "as above"}, {"step": "P(CH3)3* → P(CH3)2* + CH3*", "rev-vdW-DF2": [0.85, 1.66, -4.4, -1.4, 0.7], "r²SCAN+rVV10": [0.63, 1.66, -4.4, -1.4, 0.8], "optB88-vdW": [0.95, 1.71, -4.9, -1.8, 0.4], "RPBE": [1.01, 1.84, -6.2, -2.9, -0.5], "bonds_at_the_saddle": "C–P 2.58 Å", "log10_prefactor": 13.3}]}, "the_precursor_alone": {"about": "One dose and purge of the precursor on the clean face at 400 °C, in rev-vdW-DF2's simulation.", "gases_given_off_less_taken_up_per_nm2": {"Cu(P(CH3)3)(acac)(g)": -88, "P(CH3)3(g)": 88, "Cu(acac)2(g)": 38, "CH2CO(g)": 6.7, "Hacac(g)": 5.1, "H2O(g)": 2.6, "CH3CCH(g)": 2.4}, "left_on_each_nm2": {"CH3C(C)O*": 2.9, "CH2CC*": 1.2, "O*": 1.1, "CH3CC*": 0.084, "CH3C(CH)O*": 0.054}, "one_of_its_routes": "Cu(P(CH3)3)(acac)(g) → 1/2 Cu(s) + 1/2 Cu(acac)2(g) + P(CH3)3(g)", "steps": [{"step": "Cu(P(CH3)3)(acac)(g) → Cu(P(CH3)3)(acac)*", "values": "as above"}, {"step": "Cu(P(CH3)3)(acac)* → Cu(acac)* + P(CH3)3*", "values": "as above"}, {"step": "Cu(acac)* → Cu* + acac*", "times": "1/2", "values": "as above"}, {"step": "Cu(acac)* + acac* → Cu(acac)2*", "times": "1/2", "values": "as above"}, {"step": "Cu(acac)2* → Cu(acac)2(g)", "times": "1/2", "values": "as above"}, {"step": "P(CH3)3* → P(CH3)3(g)", "values": "as above"}, {"step": "Cu* → Cu(s)", "times": "1/2", "values": "as above"}]}, "by_thermodynamics": {"about": "Each reactant's most favourable overall reaction by itself or with the film, whatever its rate, among the calculated solids and this network's gases, by rev-vdW-DF2's free energy at 300 °C.", "Cu(P(CH3)3)(acac)": {"reaction": "2 Cu(s) + Cu(P(CH3)3)(acac)(g) → Cu3P(s) + 3 C(s) + CO2(g) + 4 CH4(g)", "electronic energy, and free energy at 200, 300 and 400 °C with each gas at 1 bar, in eV": {"rev-vdW-DF2": [-2.34, -4.97, -5.47, -5.94], "r²SCAN+rVV10": [-2.42, -5.05, -5.55, -6.03], "optB88-vdW": [-2.23, -4.86, -5.36, -5.83], "RPBE": [-2.19, -4.82, -5.31, -5.79]}, "agreement": "The functionals agree on the sign at 300 °C, where they differ by up to 0.24 eV, or 4% of its mean size."}, "NH3": {"reaction": "NH3(g) → 3/2 H2(g) + 1/2 N2(g)", "electronic energy, and free energy at 200, 300 and 400 °C with each gas at 1 bar, in eV": {"rev-vdW-DF2": [0.84, -0.01, -0.12, -0.24], "r²SCAN+rVV10": [0.99, 0.14, 0.03, -0.09], "optB88-vdW": [0.77, -0.08, -0.19, -0.31], "RPBE": [0.8, -0.05, -0.16, -0.28]}, "agreement": "The functionals disagree on the sign at 300 °C, where they differ by up to 0.22 eV, or 176% of its mean size."}, "H2": "none"}, "decomposition_in_the_gas": {"method": "Single points in Gaussian bases in our DFT code, on PBE0-D3(BJ) structures, for the single steps that a search with the learned potential OrbMol-v2 found likeliest. Saddles have transition-state theory's rates, and bonds that break without one a ceiling, from rejoining at every collision. The rates are for 10 Pa of the vapour in 100 Pa of N2, and are forward ones alone, so less is lost where the products rejoin. Surfaces, chains and routes of several steps aren't counted, and can be far faster. Against 5 measured rates of silanes' and aluminium alkyls' eliminations at high pressure, the rates were off by a mean factor of 18.1 in ωB97M-V, 19.8 in PBE0-D3(BJ) and 86.0 in r²SCAN-D4. As free-energy barriers, in ωB97M-V, 8 differences between them of over 0.2 eV (0.68 on average) were 29% off, and 100% had the right sign. So ωB97M-V missed our pass mark (tenfold, with differences under 50% off and 85% right in sign). No transition metal's rate was checked, nor the slowing at low pressure. These rates aren't in the simulation.", "Cu(P(CH3)3)(acac)": {"fastest_at_400_°C": "Cu(P(CH3)3)(acac) → Cu(acac) + P(CH3)3", "log10 of a ceiling on the calculated channels' forward rate per second at 200, 300 and 400 °C": {"ωB97M-V": [-0.7, 2.6, 4.8], "PBE0-D3(BJ)": [-2.0, 1.4, 3.9], "r²SCAN-D4": [-4.5, -0.6, 2.1], "ωB97M(2)": [-3.0, 0.6, 3.1], "CCSD(T)": [-1.6, 1.8, 4.1]}}, "NH3": {"fastest_at_400_°C": "NH3 → NH2 + H", "log10 of a ceiling on the calculated channels' forward rate per second at 200, 300 and 400 °C": {"ωB97M-V": [-38.2, -29.6, -23.6], "PBE0-D3(BJ)": [-36.8, -28.6, -22.7], "r²SCAN-D4": [-36.3, -28.1, -22.3], "ωB97M(2)": [-38.4, -29.8, -23.8], "CCSD(T)": [-37.9, -29.4, -23.5]}}, "H2": {"fastest_at_400_°C": "H2 → 2 H", "log10 of a ceiling on the calculated channels' forward rate per second at 200, 300 and 400 °C": {"ωB97M-V": [-39.8, -31.6, -25.8], "PBE0-D3(BJ)": [-38.0, -30.1, -24.5], "r²SCAN-D4": [-39.4, -31.3, -25.6], "ωB97M(2)": [-39.8, -31.6, -25.8], "CCSD(T)": [-40.2, -31.9, -26.1]}}}}, "simulated_growth": {"about": "Simulated every 25 °C. Growth is the metal's atoms a nm² in the last cycle, and counts from 0.15. It's unlimited, as in chemical vapour deposition, if it's over 30 or if a dose of the precursor by itself still deposits over a quarter as much after 200 to 1,900 s of it, on the shared steps, which lack any traps or routes that this cycle's add. That deposit may then still be changing, by tenfold or more. What one reactant deposits otherwise is named at about that share, and etching is a net loss of the metal. Such rates assume an endless supply of gas. Self-limited growth needn't be saturated, since the cycle may clear the residues that stop a reactant by itself. A window is where growth is self-limited, the metal's share of the deposit is within 9 at.% of the film's, the precursor doesn't go on depositing with its residues, and no foreign solid is named. One is named only if it's favoured at the end of every dose (in unlimited growth, of the precursor's), among the elements and the incomplete set of compounds, nearly all binary, that were calculated. The face also has to hold over one atom a nm² of each of its foreign elements, even if only in whole ligands, so a solid may be favoured within a window too. Of several, the one that gains most for each of its atoms is named, though another may be more stable. All four functionals put every checked deposition from a halide, a carbonyl or RuO4 too far uphill, by about half of its enthalpy's mean size, so a lack of growth, or etching, may be false even where they agree.", "doubt": "The precursor's carbon has no sink in the model's main runs, so any that stays shuts the face, and limits the growth by assumption. A lack of deposition by the precursor alone, or a window's upper end, is therefore no sign that it's stable. In the other limit, if its carbon can also become graphite with no barrier, which may be too easy, the precursor alone first goes on depositing at 50 °C in rev-vdW-DF2. Only bare C atoms and chains become graphite, so any other fragments can jam the face, and delay that by over 100 K. Growth counts as self-limited at 450 to 625 °C in rev-vdW-DF2; 450 to 650 °C in r²SCAN+rVV10; 500 to 600 °C in optB88-vdW, though it's unlimited at a lower temperature. Only thresholds tell the two apart, so it may still rise in step with the dose.", "rev-vdW-DF2": {"outcomes": {"50 to 200 °C": "unlimited growth", "225 to 250 °C": "unlimited growth, with solid C favoured", "275 to 300 °C": "unlimited growth", "325 to 425 °C": "unlimited growth, with solid C favoured", "450 to 625 °C": "self-limited growth", "650 °C": "unlimited growth, with solid C favoured"}, "°C": [100, 150, 200, 250, 300, 350, 400], "Cu in a cycle": [29000, 45000, 59000, 18000, 1400, 190, 50], "Cu from the precursor alone, with no sink for its carbon": [19000, 2100, 0.0054, 0, 0.014, 0.017, 0], "Cu from the precursor alone, if its residues can form solids, and its carbon graphite, with no barrier": [19000, 2100, 0.0055, 0, 0.014, 0.017, 0], "still_changing_in_the_last_cycle": "125 to 150 °C", "C left in broken ligands by its first dose": [0.78, 3.4, 10, 17, 17, 14, 13]}, "r²SCAN+rVV10": {"outcomes": {"50 to 150 °C": "unlimited growth", "175 to 425 °C": "unlimited growth, with solid C favoured", "450 to 650 °C": "self-limited growth"}, "°C": [100, 150, 200, 250, 300, 350, 400], "Cu in a cycle": [28000, 71000, 55000, 73000, 9000, 580, 70], "Cu from the precursor alone, with no sink for its carbon": [2600, 13000, 0, 0, 0, 0.0063, 0.011], "Cu from the precursor alone, if its residues can form solids, and its carbon graphite, with no barrier": [2600, 13000, 0, 0, 0, 0.01, 0.021], "C left in broken ligands by its first dose": [4.6, 7.6, 13, 12, 17, 17, 16]}, "optB88-vdW": {"outcomes": {"50 to 125 °C": "unlimited growth, with solid Cu3N (which is unstable to its elements at 300 °C, and so stands for an impure film) favoured", "150 to 325 °C": "unlimited growth", "350 to 475 °C": "unlimited growth, with solid C favoured", "500 to 600 °C": "self-limited growth", "625 to 650 °C": "unlimited growth, with solid C favoured"}, "°C": [100, 150, 200, 250, 300, 350, 400], "Cu in a cycle": [58000, 72000, 40000, 46000, 5700, 750, 140], "Cu from the precursor alone, with no sink for its carbon": [56000, 74000, 0.02, 0.01, 0.029, 0.029, 0], "the same if its residues can form solids": [56000, 74000, 0.025, 0.017, 0.029, 0.062, 0.11], "Cu from the precursor alone, if its residues can form solids, and its carbon graphite, with no barrier": [56000, 74000, 0.025, 0.017, 0.029, 0.062, 0.12], "still_changing_in_the_last_cycle": "175 °C", "C left in broken ligands by its first dose": [0.081, 0.45, 4.9, 16, 17, 15, 12]}, "RPBE": {"outcomes": {"50 to 650 °C": "no growth of Cu"}, "°C": [100, 150, 200, 250, 300, 350, 400], "Cu in a cycle": [0, 0, 0, 0, 0, 0, 0], "Cu from the precursor alone, with no sink for its carbon": [0, 0, 0, 0, 0, 0, 0], "Cu from the precursor alone, if its residues can form solids, and its carbon graphite, with no barrier": [0, 0, 0, 0, 0, 0, 0], "C left in broken ligands by its first dose": [0, 0, 0, 0, 0, 0, 0], "at_400_°C_where_the_cycles_give_no_growth": {"left_on_each_nm2": {}, "most_limiting_step": "Cu(P(CH3)3)(acac)* → Cu(P(CH3)3)* + acac*, in the dose and purge of Cu(P(CH3)3)(acac). Its barrier on the bare face is 0.37 eV. Made ten times faster both ways, it raises the growth a few cycles later from 5.8e-06 to 4.7e-05, the most of 25 tried that pile up no residue. Over the last 20 of 200 more cycles the mean growth is 4.7e-05 with that haste, and 5.8e-06 without."}}, "rev-vdW-DF2, if every adsorbate crowds every other": {"50 to 325 °C": "unlimited growth", "350 to 425 °C": "unlimited growth, with solid C favoured", "450 to 650 °C": "self-limited growth"}}, "one_simulated_cycle": {"about": "Cycle 100 of rev-vdW-DF2's simulation at 50 °C, on each nm². Only the largest amounts are given.", "doses": [{"dose": "Cu(P(CH3)3)(acac)", "gases_given_off_less_taken_up": {"Cu(P(CH3)3)(acac)(g)": -3600, "P(CH3)3(g)": 3600, "Cu(acac)2(g)": 1800, "Hacac(g)": 0.034, "NH3(g)": 0.0067}, "left_after_its_purge": {"NH*": 4.5, "acac*": 2.4, "P(CH3)3*": 0.18}}, {"dose": "NH3", "gases_given_off_less_taken_up": {"Hacac(g)": 0.15, "NH3(g)": -0.056, "P(CH3)3(g)": 0.02}, "left_after_its_purge": {"NH*": 4.6, "acac*": 2.2, "P(CH3)3*": 0.16}}, {"dose": "H2", "gases_given_off_less_taken_up": {"Hacac(g)": 0.19, "H2(g)": -0.19, "NH3(g)": 0.049}, "left_after_its_purge": {"NH*": 4.5, "acac*": 2.0, "P(CH3)3*": 0.16, "H*": 0.091}}]}, "simulated_window_up_to_400_°C": {"rev-vdW-DF2": "none", "r²SCAN+rVV10": "none", "optB88-vdW": "none", "RPBE": "none", "agreement": "No functional has one.", "rev-vdW-DF2, if every adsorbate crowds every other": "none"}}